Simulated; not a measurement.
{"formula": "RbTlPtF6", "space_group": "P312", "property": "refractive index and optical absorption", "method": {"name": "r²SCAN by independent particles, moved to HSE06's gap, without excitons, local fields, phonons or spin–orbit coupling", "program": "dft", "known_error": "In our tests on 54 crystals with direct gaps over 1.2 eV, it missed the refractive index measured below the gap by 3% on average, while Abbe numbers were about a quarter too high, and absorption near the edge was often only half the measured."}, "notes": ["If p, d or f levels of Tl and Pt form a band edge, spin–orbit coupling mixes them, which can brighten a weak or forbidden transition, though not one that parity forbids.", "If this gap lies between the filled and the empty d levels of Pt, excitations within that shell can absorb light far below it.", "The onsets share the error of HSE06's gap. We have no test on such crystals, and in our tests on nine compounds of Pd, Pt or Ir without moments, none an oxide, fluoride or chloride, HSE06 missed the measured gap by 0.3 eV on average, either way.", "In our tests on five halides of Tl or Pb, HSE06's gap with the coupling was 0.4 to 1.0 eV narrower than the measured one.", "The remaining notes are on the crystal's structure and ground state.", "In our tests on compounds of Rh, Ir, Pd, Pt or Au with oxygen or a halogen, the gap in r²SCAN was typically 30 to 50% narrower than HSE06's, which may itself be too wide.", "With spin–orbit coupling a gap in r²SCAN is usually too narrow, so it needn't be nearer the real one than the gap without."], "structure": {"cell": {"a": 6.442, "c": 5.208}, "sites": [["Rb", "1a", 0, 0, 0], ["Tl", "1d", "1/3", "2/3", 0.5], ["Pt", "1f", "2/3", "1/3", 0.5], ["F", "6l", 0.4154, 0.0865, 0.7125]], "relaxed_in": "r²SCAN", "starting_structure": "a calculated one from the Alexandria database"}, "values": {"refractive_index_at_long_wavelengths": 1.59, "electronic_permittivity": 2.53, "refractive_index_at_589_nm": 1.61, "refractive_index_at_589_nm_by_polarisation": {"across c": 1.62, "along c": 1.59}, "birefringence_at_long_wavelengths": 0.028, "birefringence_at_589_nm": 0.03, "abbe_number": 37, "onset_of_direct_absorption_at_1_per_μm_eV": 4.15, "onset_above_band_gap_eV": 0.02, "onset_of_direct_absorption_at_10_per_μm_eV": 5.81, "direct_absorption_at_589_nm_per_μm": 0, "efficiency_of_an_ideal_solar_cell_0.5_μm_thick_by_direct_absorption_percent": 0.0}, "ground_state": {"method": "r²SCAN", "program": "dft", "energy_above_hull_meV_per_atom": 71, "magnetic_order": "none"}, "notes_on_the_results": {"notes": ["Every transition is moved up by 1.28 eV, which makes the least direct gap 4.15 eV, as in HSE06. The band gap in HSE06 is 4.13 eV, and without phonons nothing is absorbed between the two.", "The transition across r²SCAN's least direct gap, at L, is weak: its Kane energy 2|p|²/m is 0.04 eV, as a mean over polarisations (0.04 across c and 0.05 along c). No transition at that point up to 3.0 eV higher has a mean Kane energy of 1 eV.", "Up to 11 eV, the mean ε₂, smoothed by 0.1 eV, has 7 peaks, of which the lowest in energy and the most prominent are 0.27 at 4.3 eV, 3.8 at 7.5 eV, 12 at 8.5 eV and 1.5 at 9.3 eV.", "Spin–orbit coupling, which is left out, narrows the band gap by 0.09 eV, but hardly changes the least direct one."]}, "run_times": {"this_property": ["HSE06 single point with band energies (9 atoms, 80 k-points, bands at 5 k-points): 47 s on 16 vCPUs (AMD EPYC).", "r²SCAN single point with independent-particle optics (9 atoms, 96 k-points, 83 bands, k·p interpolation between the k-points): 17 s on 4 vCPUs (AMD EPYC).", "r²SCAN single point with independent-particle optics (9 atoms, 96 k-points, 1 k-point for the optics, 23 empty bands): 6 s on 4 vCPUs (AMD EPYC).", "Together these used 14 vCPU-minutes."]}}